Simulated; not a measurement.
{"formula": "NbVWMo3", "space_group": "P2_1/m", "property": "Bader charges", "method": {"name": "r²SCAN, with Bader's analysis of the density", "program": "our DFT code", "known_error": "In our tests on over 100 crystals, our DFT code's and VASP's mean charges of an element differed by 0.01 e in the median, and by about 0.3 e at most, in perchlorates, where our DFT code's match a calculation with all the electrons."}, "notes": ["Sites are numbered by element in the order of the structure's list, and are given only where an element's atoms differ by 0.05 e or more.", "A Bader charge is not an oxidation state: in a salt it's usually smaller, and in an alloy it also counts how the atoms share the space.", "Our own script averages the atoms' charges, and gives any maximum of the density on a bond between two like atoms of a non-metal or metalloid to those atoms.", "Electrons between the atoms, as in an electride, count as an atom's unless the density has a maximum there.", "The values leave out spin–orbit coupling."], "values": {"mean_charges_e": {"Nb": 0.34, "V": 0.61, "W": -0.29, "Mo": -0.22}, "charges_of_unlike_sites_e": {"Mo1": -0.19, "Mo2": -0.32, "Mo3": -0.14}, "mean_basin_volumes_Å3": {"Nb": 15.5, "V": 11.5, "W": 17.2, "Mo": 16.6}}, "structure": {"cell": {"a": 7.032, "b": 3.148, "c": 8.935, "beta": 108.53}, "sites": [["Nb", "2e", 0.0007, 0.25, 0.1273], ["V", "2e", 0.6618, 0.25, 0.7882], ["W", "2e", 0.0001, 0.25, 0.6225], ["Mo", "2e", 0.3362, 0.25, 0.4585], ["Mo", "2e", 0.3403, 0.25, 0.9601], ["Mo", "2e", 0.6615, 0.25, 0.2922]], "relaxed_in": "r²SCAN", "starting_structure": "a calculated one from the Alexandria database"}, "ground_state": {"method": "r²SCAN", "program": "our DFT code", "energy_above_hull_meV_per_atom": 49, "magnetic_order": "none"}, "run_times": {"this_property": ["Our DFT code, r²SCAN single point with Bader charges (12 atoms, 480 k-points): 21 s on 16 vCPUs (AMD EPYC)."]}}